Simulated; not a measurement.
{"formula": "C16H20Mo6N6NiO22", "space_group": "P-1", "property": "Bader charges", "method": {"name": "r²SCAN+rVV10, with Bader's analysis of the density", "program": "our DFT code", "known_error": "In our tests on over 100 crystals, our DFT code's and VASP's mean charges of an element differed by 0.01 e in the median, and by about 0.3 e at most, in perchlorates, where our DFT code's match a calculation with all the electrons."}, "notes": ["Sites are numbered by element in the order of the structure's list, and are given only where an element's atoms differ by 0.05 e or more.", "A Bader charge is not an oxidation state: in a salt it's usually smaller, and in an alloy it also counts how the atoms share the space.", "Our own script averages the atoms' charges, and gives any maximum of the density on a bond between two like atoms of a non-metal or metalloid to those atoms.", "The remaining notes are on the crystal's structure and ground state.", "Without a U, the gap in r²SCAN+rVV10 of a compound with moments on an open d shell can be several times too narrow.", "r²SCAN+rVV10 can choose the wrong magnetic order, or give one to a crystal that really has none."], "caution": "The crystal's structure or ground state is in some doubt; see the notes after the results.", "structure": {"cell": {"a": 7.587, "b": 9.98, "c": 10.131, "alpha": 106.48, "beta": 92.34, "gamma": 99.36}, "sites": [["Ni", "1a", 0, 0, 0], ["Mo", "2i", -0.0041, 0.0952, 0.3793], ["Mo", "2i", 0.3049, 0.1949, 0.6426], ["Mo", "2i", 0.5059, 0.9257, 0.6427], ["C", "2i", 0.1597, 0.725, 0.8866], ["C", "2i", 0.1673, 0.6089, 0.3016], ["C", "2i", 0.1832, 0.6451, 0.0681], ["C", "2i", 0.2189, 0.6181, 0.9302], ["C", "2i", 0.2143, 0.5388, 0.3927], ["C", "2i", 0.2225, 0.5723, 0.1677], ["C", "2i", 0.3217, 0.4628, 0.1305], ["C", "2i", 0.368, 0.3984, 0.2266], ["O", "2i", -0.0013, 0.7279, 0.5901], ["O", "2i", 0.0077, 0.0325, 0.2014], ["O", "2i", 0.047, 0.1256, 0.5974], ["O", "2i", 0.2541, 0.9598, 0.6194], ["O", "2i", 0.2578, 0.088, 0.4086], ["O", "2i", 0.2603, 0.1055, 0.0199], ["O", "2i", 0.3181, 0.2372, 0.8203], ["O", "2i", 0.3338, 0.3545, 0.6057], ["O", "2i", 0.4251, 0.7515, 0.6283], ["O", "2i", 0.451, 0.9935, 0.1829], ["O", "2i", 0.4805, 0.8732, 0.4055], ["N", "2i", 0.0912, 0.8121, 0.9895], ["N", "2i", 0.1049, 0.7616, 0.0979], ["N", "2i", 0.3147, 0.438, 0.3542], ["H", "2i", 0.0662, 0.816, 0.1896], ["H", "2i", 0.0893, 0.6918, 0.3369], ["H", "2i", 0.1622, 0.742, 0.7863], ["H", "2i", 0.1757, 0.5616, 0.4968], ["H", "2i", 0.2762, 0.5314, 0.8689], ["H", "2i", 0.2999, 0.1364, 0.9407], ["H", "2i", 0.3471, 0.0547, 0.0483], ["H", "2i", 0.3485, 0.3896, 0.4261], ["H", "2i", 0.3625, 0.4263, 0.0272], ["H", "2i", 0.4475, 0.3158, 0.2063]], "relaxed_in": "r²SCAN+rVV10", "starting_structure": "a measured one from the Crystallography Open Database"}, "values": {"mean_charges_e": {"Ni": 1.4, "Mo": 2.78, "C": 0.25, "O": -1.03, "N": -0.97, "H": 0.31}, "charges_of_unlike_sites_e": {"Mo1": 2.8, "Mo2": 2.75, "Mo3": 2.79, "C1": 0.48, "C2": 0.03, "C3": 0.45, "C4": -0.02, "C5": 0.52, "C6": 0.02, "C7": 0.03, "C8": 0.51, "O1": -0.84, "O2": -0.97, "O3": -1.19, "O4": -1.15, "O5": -1.17, "O6": -1.22, "O7": -0.94, "O8": -0.92, "O9": -0.87, "O10": -0.89, "O11": -1.14, "N1": -0.74, "N2": -0.83, "N3": -1.35, "H1": 0.51, "H2": 0.13, "H3": 0.14, "H4": 0.17, "H5": 0.11, "H6": 0.64, "H7": 0.63, "H8": 0.52, "H9": 0.12, "H10": 0.16}, "mean_basin_volumes_Å3": {"Ni": 8.6, "Mo": 9.2, "C": 10.4, "O": 15.2, "N": 12.2, "H": 4.1}}, "ground_state": {"method": "r²SCAN+rVV10", "program": "our DFT code", "energy_above_hull_meV_per_atom": 152, "magnetic_order": "ferromagnetic", "kind_of_order_is_decided_in_this_method": false}, "notes_on_the_results": {"notes": ["The remaining notes are on the crystal's structure and ground state.", "The magnetic order is undecided, since the lowest states are too close to rank with confidence. The spins lie 7.6 Å or more apart and hardly couple, so they would be paramagnetic at all but the lowest temperatures."]}, "run_times": {"this_property": ["Our DFT code, r²SCAN+rVV10 single point with Bader charges (71 atoms, 72 k-points, spin-polarised): 4.2 min on 16 vCPUs (AMD EPYC)."]}}